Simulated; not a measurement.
{"formula": "Ba2TiGe2O8", "space_group": "P4bm", "property": "infrared spectrum", "method": {"name": "r²SCAN, from the harmonic vibrations at Γ and the Born charges", "program": "dft", "known_error": "In our tests of r²SCAN on 200 measured infrared and Raman lines of 41 crystals, half of the frequencies were within 1.6% and nine in ten within 7%, soft ones worst, but no intensity was compared with a measurement."}, "notes": ["By symmetry, the optical modes are 6B1 + 10B2, seen in Raman spectra alone; 11A1 + 20E, seen in both Raman and infrared spectra; and 8A2, seen in neither.", "Only a few kinds of bond are examined in naming a mode's motion, so it may also stretch others.", "The lines are at their harmonic, transverse frequencies. Stability away from Γ wasn't calculated. Intensities are areas, averaged over directions and for a mole of the formula as it's written. A relative one has the largest as 100, and is null where symmetry forbids the line. Brackets give the direction of the field that is absorbed. Only the main shares of the kinetic energy are given.", "The remaining notes are on the crystal's structure and ground state.", "A measured crystal that otherwise matches it is reported with a distortion to a lower symmetry, which the calculated one lacks.", "In a wide-gap oxide of Ti, V, Nb, Ta, Mo or W, the gap in r²SCAN is typically 0 to 15% below the measured edge of absorption, by our tests."], "caution": "Some of these results are doubtful; see the notes after them.", "structure": {"cell": {"a": 8.762, "c": 5.365}, "sites": [["Ba", "4c", 0.172, 0.672, 0], ["Ti", "2a", 0, 0, 0.4425], ["Ge", "4c", 0.3681, 0.8681, 0.4784], ["O", "2a", 0, 0, 0.7568], ["O", "2b", 0.5, 0, 0.3414], ["O", "4c", 0.3729, 0.8729, 0.7972], ["O", "8d", 0.0806, 0.1985, 0.3296]], "relaxed_in": "r²SCAN", "starting_structure": "a measured one from the Crystallography Open Database"}, "values": {"infrared_active_lines": 31, "strongest_line_cm-1": 743, "its_intensity_km_per_mol": 1849, "total_intensity_km_per_mol": 8787, "highest_polar_longitudinal_frequency_cm-1": 935, "lines": [{"frequency_cm-1": 34, "symmetry": "B1", "relative_intensity": null, "raman_active": true, "kinetic_energy": "Ba 100%"}, {"frequency_cm-1": 35, "symmetry": "E (⊥ c)", "relative_intensity": 10, "raman_active": true, "kinetic_energy": "Ba 59%, O 27%"}, {"frequency_cm-1": 50, "symmetry": "A2", "relative_intensity": null, "raman_active": false, "kinetic_energy": "Ba 57%, O 40%"}, {"frequency_cm-1": 71, "symmetry": "E (⊥ c)", "relative_intensity": 1, "raman_active": true, "kinetic_energy": "Ba 78%"}, {"frequency_cm-1": 75, "symmetry": "A2", "relative_intensity": null, "raman_active": false, "kinetic_energy": "O 43%, Ba 30%"}, {"frequency_cm-1": 89, "symmetry": "B2", "relative_intensity": null, "raman_active": true, "kinetic_energy": "Ba 98%"}, {"frequency_cm-1": 91, "symmetry": "A1 (∥ c)", "relative_intensity": 0, "raman_active": true, "kinetic_energy": "Ba 86%"}, {"frequency_cm-1": 96, "symmetry": "E (⊥ c)", "relative_intensity": 0, "raman_active": true, "kinetic_energy": "O 58%, Ge 18%, Ti 16%"}, {"frequency_cm-1": 108, "symmetry": "E (⊥ c)", "relative_intensity": 5, "raman_active": true, "kinetic_energy": "Ba 77%"}, {"frequency_cm-1": 112, "symmetry": "B2", "relative_intensity": null, "raman_active": true, "kinetic_energy": "Ge 56%, O 40%"}, {"frequency_cm-1": 118, "symmetry": "A1 (∥ c)", "relative_intensity": 11, "raman_active": true, "kinetic_energy": "Ba 48%, O 30%"}, {"frequency_cm-1": 132, "symmetry": "E (⊥ c)", "relative_intensity": 1, "raman_active": true, "kinetic_energy": "O 44%, Ge 37%, Ba 17%"}, {"frequency_cm-1": 133, "symmetry": "B1", "relative_intensity": null, "raman_active": true, "kinetic_energy": "O 56%, Ge 44%"}, {"frequency_cm-1": 137, "symmetry": "B2", "relative_intensity": null, "raman_active": true, "kinetic_energy": "Ba 95%"}, {"frequency_cm-1": 137, "symmetry": "A2", "relative_intensity": null, "raman_active": false, "kinetic_energy": "O 73%, Ti 15%"}, {"frequency_cm-1": 152, "symmetry": "E (⊥ c)", "relative_intensity": 0, "raman_active": true, "kinetic_energy": "O 58%, Ge 37%"}, {"frequency_cm-1": 170, "symmetry": "E (⊥ c)", "relative_intensity": 0, "raman_active": true, "kinetic_energy": "O 85%"}, {"frequency_cm-1": 171, "symmetry": "E (⊥ c)", "relative_intensity": 2, "raman_active": true, "kinetic_energy": "O 52%, Ge 42%"}, {"frequency_cm-1": 183, "symmetry": "A1 (∥ c)", "relative_intensity": 0, "raman_active": true, "kinetic_energy": "O 50%, Ge 31%"}, {"frequency_cm-1": 196, "symmetry": "A2", "relative_intensity": null, "raman_active": false, "kinetic_energy": "O 42%, Ge 31%, Ti 27%"}, {"frequency_cm-1": 197, "symmetry": "A1 (∥ c)", "relative_intensity": 1, "raman_active": true, "kinetic_energy": "O 65%, Ge 21%"}, {"frequency_cm-1": 216, "symmetry": "B2", "relative_intensity": null, "raman_active": true, "kinetic_energy": "O 52%, Ge 47%"}, {"frequency_cm-1": 226, "symmetry": "E (⊥ c)", "relative_intensity": 4, "raman_active": true, "kinetic_energy": "O 88%"}, {"frequency_cm-1": 238, "symmetry": "A1 (∥ c)", "relative_intensity": 0, "raman_active": true, "kinetic_energy": "O 56%, Ti 24%, Ge 18%"}, {"frequency_cm-1": 253, "symmetry": "E (⊥ c)", "relative_intensity": 0, "raman_active": true, "kinetic_energy": "O 90%"}, {"frequency_cm-1": 277, "symmetry": "B1", "relative_intensity": null, "raman_active": true, "kinetic_energy": "O 79%, Ge 21%"}, {"frequency_cm-1": 292, "symmetry": "E (⊥ c)", "relative_intensity": 90, "raman_active": true, "kinetic_energy": "O 77%, Ge 16%"}, {"frequency_cm-1": 307, "symmetry": "E (⊥ c)", "relative_intensity": 50, "raman_active": true, "kinetic_energy": "O 71%, Ti 25%"}, {"frequency_cm-1": 313, "symmetry": "A2", "relative_intensity": null, "raman_active": false, "kinetic_energy": "O 60%, Ge 38%"}, {"frequency_cm-1": 340, "symmetry": "B2", "relative_intensity": null, "raman_active": true, "kinetic_energy": "O 78%, Ge 22%"}, {"frequency_cm-1": 342, "symmetry": "B1", "relative_intensity": null, "raman_active": true, "kinetic_energy": "O 93%"}, {"frequency_cm-1": 350, "symmetry": "E (⊥ c)", "relative_intensity": 0, "raman_active": true, "kinetic_energy": "O 85%"}, {"frequency_cm-1": 358, "symmetry": "B1", "relative_intensity": null, "raman_active": true, "kinetic_energy": "O 87%"}, {"frequency_cm-1": 363, "symmetry": "A1 (∥ c)", "relative_intensity": 0, "raman_active": true, "kinetic_energy": "O 68%, Ge 32%"}, {"frequency_cm-1": 376, "symmetry": "E (⊥ c)", "relative_intensity": 12, "raman_active": true, "kinetic_energy": "O 72%, Ti 20%"}, {"frequency_cm-1": 381, "symmetry": "B2", "relative_intensity": null, "raman_active": true, "kinetic_energy": "O 93%"}, {"frequency_cm-1": 442, "symmetry": "E (⊥ c)", "relative_intensity": 14, "raman_active": true, "kinetic_energy": "Ti 40%, O 40%, Ge 20%", "motion": "stretches Ti–O"}, {"frequency_cm-1": 448, "symmetry": "A2", "relative_intensity": null, "raman_active": false, "kinetic_energy": "O 80%"}, {"frequency_cm-1": 458, "symmetry": "B2", "relative_intensity": null, "raman_active": true, "kinetic_energy": "O 85%, Ge 15%"}, {"frequency_cm-1": 468, "symmetry": "A1 (∥ c)", "relative_intensity": 7, "raman_active": true, "kinetic_energy": "O 74%, Ge 18%"}, {"frequency_cm-1": 480, "symmetry": "E (⊥ c)", "relative_intensity": 2, "raman_active": true, "kinetic_energy": "O 52%, Ti 34%"}, {"frequency_cm-1": 506, "symmetry": "B2", "relative_intensity": null, "raman_active": true, "kinetic_energy": "O 74%, Ge 26%"}, {"frequency_cm-1": 509, "symmetry": "A1 (∥ c)", "relative_intensity": 26, "raman_active": true, "kinetic_energy": "O 77%, Ge 22%"}, {"frequency_cm-1": 710, "symmetry": "B1", "relative_intensity": null, "raman_active": true, "kinetic_energy": "O 85%", "motion": "stretches Ge–O"}, {"frequency_cm-1": 741, "symmetry": "E (⊥ c)", "relative_intensity": 67, "raman_active": true, "kinetic_energy": "O 87%", "motion": "stretches Ge–O"}, {"frequency_cm-1": 743, "symmetry": "E (⊥ c)", "relative_intensity": 100, "raman_active": true, "kinetic_energy": "O 91%", "motion": "stretches Ge–O"}, {"frequency_cm-1": 787, "symmetry": "E (⊥ c)", "relative_intensity": 3, "raman_active": true, "kinetic_energy": "O 83%, Ge 17%", "motion": "stretches Ge–O"}, {"frequency_cm-1": 790, "symmetry": "B2", "relative_intensity": null, "raman_active": true, "kinetic_energy": "O 81%, Ge 19%", "motion": "stretches Ge–O"}, {"frequency_cm-1": 795, "symmetry": "A1 (∥ c)", "relative_intensity": 25, "raman_active": true, "kinetic_energy": "O 85%", "motion": "stretches Ge–O"}, {"frequency_cm-1": 813, "symmetry": "B2", "relative_intensity": null, "raman_active": true, "kinetic_energy": "O 95%", "motion": "stretches Ge–O"}, {"frequency_cm-1": 840, "symmetry": "A2", "relative_intensity": null, "raman_active": false, "kinetic_energy": "O 78%, Ti 16%", "motion": "stretches Ti–O and Ge–O"}, {"frequency_cm-1": 857, "symmetry": "A1 (∥ c)", "relative_intensity": 14, "raman_active": true, "kinetic_energy": "O 81%, Ti 17%", "motion": "stretches Ti–O"}, {"frequency_cm-1": 879, "symmetry": "E (⊥ c)", "relative_intensity": 0, "raman_active": true, "kinetic_energy": "O 94%", "motion": "stretches Ge–O"}, {"frequency_cm-1": 900, "symmetry": "A2", "relative_intensity": null, "raman_active": false, "kinetic_energy": "O 83%", "motion": "stretches Ti–O and Ge–O"}, {"frequency_cm-1": 900, "symmetry": "A1 (∥ c)", "relative_intensity": 27, "raman_active": true, "kinetic_energy": "O 86%", "motion": "stretches Ti–O and Ge–O"}]}, "ground_state": {"method": "r²SCAN", "program": "dft", "energy_above_hull_meV_per_atom": 9, "magnetic_order": "none"}, "notes_on_the_results": {"notes": ["The second strongest line, at 292 cm⁻¹, is 90% as strong as the strongest, so a small error could make them change places.", "The Born charges, as means over directions and each element's atoms, are 2.73 for Ba, 3.98 for Ti, 3.20 for Ge and −1.98 for O. A line's dipole needn't follow from the mean Born charges, since their principal values run from 2.83 to 4.55 for Ti and from −3.44 to −1.05 for O.", "The stiffness against its softest strain is too small, or too uncertain, to tell whether the structure is mechanically stable.", "The remaining notes are on the crystal's structure and ground state.", "The crystal's relaxation began in space group Cmm2 with 26 atoms in the primitive cell, and ended within 0.03 Å of the higher symmetry of space group P4bm."]}, "run_times": {"this_property": ["r²SCAN DFPT Γ-point phonons, permittivity and Born charges with their ground state (26 atoms, 24 k-points): 15 min on 16 vCPUs (Intel Xeon)."]}}